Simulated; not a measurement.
{"formula": "Na2GaVF8", "space_group": "Cmmm", "property": "relaxed structure and formation energy", "method": {"name": "r²SCAN+U (U = 1 eV on V)", "program": "dft", "known_error": "On oxides and halides with a U in our tests, it missed measured formation enthalpies by 0.03 eV per atom and volumes by 1% on average. Its competing phases and elements may have used any of our builds. Put on one zero, their energies agreed within 0.13 meV per atom in nine of ten, but about one magnetic run in fifty ended in another state."}, "notes": ["A learned potential took the relaxation's first steps, and DFT finished it. No distortion of lower symmetry was looked for, except any that an order of spins or orbitals brings, so the crystal may be unstable against one.", "The hull is built from a list of measured and predicted phases of these elements, in the same method. Most of those were relaxed by a learned potential and then loosely by DFT, which in a few left the potential's cell as it was.", "The energies of the metals with a U, and of O₂, F₂ and Cl₂, each have a shift that is fitted to measured formation enthalpies.", "In our tests on fluorides of Cr and Co, the method favoured the metal's higher valence by about 0.2 eV per metal atom, which bears on the energy above the hull.", "A label such as F1 counts that element's sites, in the structure's order.", "The formation energy is relative to bcc Na, α-Ga, V's fitted energy and F₂'s fitted energy.", "Our list of phases has no other structure of this formula, so none was compared.", "In our tests on five chlorides and bromides, the gap in r²SCAN with a U was up to 1.5 eV too narrow. We have tested no fluoride, whose gap may be several eV too narrow.", "r²SCAN+U can choose the wrong magnetic order, or give one to a crystal that really has none."], "caution": "Some of these results are doubtful; see the notes after them.", "values": {"formation_energy_eV_per_atom": -3.059, "energy_above_hull_meV_per_atom": 25, "band_gap_eV": 1.78, "gap_is_direct": false, "least_direct_gap_eV": 1.82, "density_g_per_cm3": 3.5, "volume_Å3_per_atom": 12.6, "magnetic_order": "ferromagnetic", "kind_of_order_is_decided_in_this_method": false, "net_moment_μB_per_formula_unit": 2.0, "dimensions_of_bonding": 3, "is_polar": false, "nearest_neighbours_Å": {"Ga–F": 1.82, "V–F": 1.87, "Na–F": 2.21}, "neighbours": {"Na": "6 F (2 at 2.21, 2 at 2.22 and 2 at 2.32 Å) [NaF₆ octahedron]", "Ga": "6 F (2 at 1.82 and 4 at 1.96 Å) [GaF₆ octahedron, angles 79 to 101°]", "V": "6 F (2 at 1.87 and 4 at 2.01 Å) [VF₆ octahedron, angles 76 to 104°]", "F1": "1 Ga at 1.82 Å and 2 Na at 2.22 Å", "F2": "1 V at 1.87 Å and 2 Na at 2.21 Å", "F3": "1 Ga at 1.96 Å, 1 V at 2.01 Å (Ga–F–V 102°) and 1 Na at 2.32 Å"}, "shortest_distances_of_other_pairs_Å": {"Na–Na": 3.05, "Ga–V": 3.1, "Na–Ga": 3.75, "Na–V": 3.77}, "lowest_mixture_of_other_formulas": [{"formula": "NaGaF4", "space_group": "Pbcn", "share_of_atoms": 0.5, "formation_energy_eV_per_atom": -2.993, "structure_is_by_analogy": true}, {"formula": "NaVF4", "space_group": "P2_1/c", "share_of_atoms": 0.5, "formation_energy_eV_per_atom": -3.175}], "energy_above_that_mixture_meV_per_atom": 25}, "structure": {"cell": {"a": 6.855, "b": 7.12, "c": 6.197}, "sites": [["Na", "4k", 0, 0, 0.2463], ["Ga", "2b", 0.5, 0, 0], ["V", "2c", 0.5, 0, 0.5], ["F", "4g", 0.2342, 0, 0], ["F", "4h", 0.2268, 0, 0.5], ["F", "8n", 0, 0.3253, 0.2452]], "relaxed_in": "r²SCAN+U (U = 1 eV on V)", "before_relaxation": {"source": "a calculated one from the Alexandria database", "space_group": "Cmmm", "cell": {"a": 6.967, "b": 7.309, "c": 6.33}, "sites": [["Na", "4k", 0, 0, 0.2473], ["Ga", "2b", 0.5, 0, 0], ["V", "2c", 0.5, 0, 0.5], ["F", "4g", 0.2348, 0, 0], ["F", "4h", 0.226, 0, 0.5], ["F", "8n", 0, 0.3272, 0.2454]]}}, "notes_on_the_results": {"notes": ["Another state ties with parallel spins, which are shown by convention.", "The lowest orders that were compared lie within 1 meV per magnetic atom of each other, so in this method the crystal would order only below about 10 K, if at all, unless other pairs of spins couple more strongly.", "Through its 6 F, Na shares edges with 2 Na, and corners with 4 Ga and 4 V. Through its 6 F, Ga shares edges with 2 V, and corners with 8 Na. Through its 6 F, V shares edges with 2 Ga, and corners with 8 Na.", "The magnetic order is undecided, since the lowest states are too close to rank with confidence.", "Occupations of the d shells' natural orbitals, out of 1 for each spin, with U = 1 eV on V: V, majority 0.99 × 2, 0.22, 0.17, 0.12 and minority 0.19, 0.15, 0.10, 0.08, 0.04.", "The electrons with a U may settle in several states, and this is the lowest that a search found in this cell.", "The band gap is indirect, from Γ to the zone-boundary point k = (0.5, 0.5, 0). Both edges of the gap belong to the majority spin. The least direct gap within one spin lies at Γ. Here k is in the reciprocal axes of the conventional cell."]}, "run_times": {"relaxation_and_ground_state": ["The learned potential PET-OMat, first guess at the structure, which DFT may not use (12 atoms): 7 s on 4 vCPUs (Intel Xeon).", "r²SCAN+U single point, 13 runs: from 4 s (12 atoms, 72 k-points, light settings) to 47 s (12 atoms, 256 k-points, spin-polarised) on 4 vCPUs, summing to 3.6 min.", "r²SCAN+U single point (24 atoms, 128 k-points, spin-polarised): 22 s on 16 vCPUs (Intel Xeon).", "r²SCAN+U search for the lowest filling of the orbitals, 2 runs (12 atoms, 3×3×3 k-mesh, spin-polarised, light settings): 13 to 28 s each on 4 vCPUs (Intel Xeon).", "r²SCAN+U relaxation (12 atoms, 72 k-points, spin-polarised, 7 steps): 14 s on 16 vCPUs (Intel Xeon).", "r²SCAN+U single point with band energies, 2 runs (12 atoms, 256 k-points, spin-polarised): 6 s (bands at 24 k-points) and 18 s (bands at 91 k-points) on 16 vCPUs (Intel Xeon).", "Together these used 34 vCPU-minutes."]}}